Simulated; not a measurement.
{"step": "MoOCl3* → MoOCl2* + Cl*", "covered_by": "Cl*, 9 in the cell, or 8.0 a nm²", "face": "Mo(110)", "about": "Part of a network of reactions for the thermal atomic layer deposition of Mo on itself. The slab was cut from the crystal at rev-vdW-DF2's lattice (a = 3.149 Å), and is 6.7 Å thick, with its lowest 50% of atoms held. In rev-vdW-DF2's tests of this slab with Cl, CO and an adatom, a finer k-mesh than the energies' moved an energy of adsorption by up to 0.03 eV (1.5%), a wider cell (where the site was the same) by 0.02 eV (0.8%), and more held layers by 0.02 eV (0.9%), where the percentages are of those energies' mean size. ", "method": "Plane-wave PAW DFT in our DFT code. rev-vdW-DF2 made the structures and vibrations, from starts that learned potentials proposed, and r²SCAN+rVV10, optB88-vdW and RPBE are single points on those structures. optB88-vdW is close kin to rev-vdW-DF2, so their agreement shows little. RPBE has no dispersion, so it binds large fragments too weakly, to the slab and to each other. A star marks what is adsorbed. Energies are electronic, with no zero-point energy unless they say so. PET-MAD ran with D3 dispersion. The slab is Mo64, with its lowest 32 atoms held, in a cell of 1.12 nm² by 25 Å, with a dipole correction. Its k-mesh is 2×2 shifted for structures and 3×3 for energies, which are extrapolated from a Gaussian smearing of 0.2 eV. Each energy had a search for lower electronic states. rev-vdW-DF2's also tested for a magnet, and the other methods have spin only where it found one. In a bond or a structure the slab's atoms are marked (s) and the layer's (l), and z is from the slab's highest atom under the layer alone. Atoms count as bonded within 1.22 times the sum of their covalent radii plus 0.1 Å, and hollows of different stacking aren't told apart. Wavenumbers are with the slab held still, so by the reduced mass the stretch of a bond to one of its atoms is too low, by up to about half where that atom is much the lighter. The layer is held still too, so the stretch of a heavy atom's bond to one of its light atoms can be several times too low. The layer's copies are spectators, and whatever the equation names is added to them. Every structure has that same count, which stay whole on the slab but are arranged anew, and its energy is taken against the layer alone, as its own search arranged it, which needn't be the lowest way. What is added can squeeze the spectators into the rest of a small cell, which can cost more than on a wide face at this coverage. Only a metal atom that is added, bare or in a complex, may bond to spectators, and not if one of its ligands is their like. Any other bond to one counts as another species, and so as another step. Whether such a layer would form, or last at a process's temperature, isn't tested here. Each reactant and product is at its lowest found, in a cell of its own with the whole layer. But MoOCl3* was sought by landing the free molecule, so a lower form may lie behind a barrier. A path may pass through such a form, and the values still count from the given one.", "the_layer_alone_in_rev-vdW-DF2": {"copies_by_their_bonds": {"Cl to 3 Mo": 8, "Cl to 4 Mo": 1}}, "search": "The learned potential PET-MAD began 18 scans and 40 guesses with the bonds half made, tried tops in 64 further arrangements of the spectators, and refined the lowest. DFT tried 1 of its lowest paths, and a lower one may exist. Moves between sites, of the spectators too, are taken to be faster than the step.", "known_errors": ["Against 15 barriers of small molecules on Ru, Rh, Ir and NiAl, derived from measurements (three are those of functionals that match molecular beams, one of them RPBE), the mean absolute error was 0.41 eV (46% of the mean size) in rev-vdW-DF2, 0.50 (55%) in r²SCAN+rVV10, 0.35 (39%) in optB88-vdW and 0.16 (18%) in RPBE. On average rev-vdW-DF2 put the 7 from the gas 0.56 eV (77%) too low, the 5 splittings on the surface 0.29 eV (31%) too low and the 3 recombinations 0.28 eV (22%) too high. In rev-vdW-DF2, 29 differences between them of over 0.2 eV (0.87 on average) were 58% off, and 86% had the right sign. So rev-vdW-DF2 missed our pass mark (0.2 eV and 25%, with differences under 50% off and 85% right in sign). RPBE met it. Trends between faces are barely tested. No measured case had a halogen, a precursor or a large ligand, or was on Mo or a silicide.", "In all 26 whole reactions that were checked against tabulated enthalpies (of metal halides, carbonyls and RuO₄), all four methods put the way from the gaseous precursor to the film too far uphill, by a mean 1.6 to 1.9 eV a molecule (47% to 57% of the mean size). Their spread doesn't show this error, and how it's shared among the steps is unknown.", "That check is of clean faces. Among spectators only two values were checked, water's binding among O on Ru and CO's barrier to burning among O on Rh (with 0.44 of a layer, against the measured 0.5), and the mean absolute error was 0.18 eV (20% of the mean size) in rev-vdW-DF2, 0.33 (37%) in r²SCAN+rVV10, 0.18 (21%) in optB88-vdW and 0.27 (30%) in RPBE. These are too few for a pass.", "A lower arrangement may exist. A fragment that is no step's reactant has seldom had such a start.", "Of 161 random states and tops on covered faces, a search twice as long from another seed found one lower by over 0.1 eV for 29 (18%), by 1.12 eV at most, and only a higher one for 25. It found one for 1 of the 2 that had none.", "In 14 random cases with no spin in the narrower cells, VASP's r²SCAN+rVV10 gave the saddles' heights over their two ends within 0.008 eV of this program's on average (1.0% of their mean size), and 0.04 eV at worst."], "outcome": "The top is a saddle that was converged on DFT's forces, with a negative curvature along its mode. DFT relaxations from its two sides gave the structures before and after it. Those could stop at 0.05 eV/Å, so either may be a shelf and no true minimum.", "top_above_the_reactants_eV": {"covered": {"rev-vdW-DF2": 0.93, "r²SCAN+rVV10": 0.88, "optB88-vdW": 0.98, "RPBE": 0.59, "range": "0.39 eV, 46% of their mean size (0.10 eV without RPBE)"}, "clean": {"rev-vdW-DF2": 0.2, "r²SCAN+rVV10": 0.24, "optB88-vdW": 0.18, "RPBE": 0.17}}, "top_above_the_free_molecule_eV": {"covered": {"rev-vdW-DF2": -0.08, "r²SCAN+rVV10": -0.16, "optB88-vdW": 0.05, "RPBE": 2.43, "range": "2.59 eV, 381% of their mean size (0.21 eV without RPBE)", "signs": "differ"}, "clean": {"rev-vdW-DF2": -5.16, "r²SCAN+rVV10": -5.58, "optB88-vdW": -5.1, "RPBE": -3.01}}, "rise_of_the_top_from_the_clean_face_eV": {"rev-vdW-DF2": 5.08, "r²SCAN+rVV10": 5.41, "optB88-vdW": 5.15, "RPBE": 5.43, "range": "0.35 eV, 7% of their mean size (0.33 eV without RPBE)", "signs": "agree"}, "entrance": "PET-MAD pressed the molecule through the layer onto the slab and lifted it off in several ways, and DFT relaxed only the highest point of the lowest one or two, with the height of its centre held and springs that keep its bonds from stretching far, which can raise it. A point whose layer then moved by over 0.8 Å is passed over, so the easiest way in may be lower. It lay 3.7 Å from the slab, and at 0.30 eV against the free molecule in rev-vdW-DF2. It was still 1.6 Å above the layer there, so that energy probably comes from bending the molecule or rearranging the layer, which weren't told apart. It may be a real cost of getting ready to bind, or may be the search's.", "rates": {"about": "By transition-state theory, at kT/h over the highest in free energy of the top and the two sides, with no tunnelling, diffusion or count of equivalent paths. Where two fragments meet, a constant is per site, and is to be multiplied by both coverages. The adsorbate's atoms vibrate harmonically on a rigid slab, with imaginary modes and those under 50 cm⁻¹ raised to that, which understates the entropy of what is loosely bound. They leave out the layer's own vibrations and the entropy of its arrangements. The products apart have no energy here, so no rise to them is counted.", "°C": [200, 300, 400], "forward": {"rev-vdW-DF2_zero_point_change_to_the_top_eV": -0.03, "rev-vdW-DF2_prefactor_over_the_top_at_300_°C_per_s": "1.4e+13", "log10_rate_constant_per_s": {"rev-vdW-DF2": [3.5, 5.2, 6.4], "r²SCAN+rVV10": [4.1, 5.7, 6.9], "optB88-vdW": [3.0, 4.8, 6.1], "RPBE": [7.1, 8.2, 9.0], "range": [4.1, 3.4, 2.9], "range_without_RPBE": [1.1, 0.9, 0.8]}}, "from_the_gas": {"about": "Of an ideal gas that is trapped at every collision, and then either leaves or takes this step, on 15 sites a nm². It assumes a free way to where the path begins, which may be a ready hole in the layer, so the real chance may be orders of magnitude lower.", "collisions_per_site_and_s_at_10_Pa": [5500.0, 5000.0, 4600.0], "log10_chance_per_collision_if_the_way_in_is_free": {"rev-vdW-DF2": [-6.9, -6.8, -6.7], "r²SCAN+rVV10": [-6.0, -6.1, -6.1], "optB88-vdW": [-8.2, -7.9, -7.7], "RPBE": [-33.6, -28.8, -25.5], "range": [27.6, 22.7, 19.4], "range_without_RPBE": [2.2, 1.8, 1.6]}}}, "in_rev-vdW-DF2": {"apart": {"MoOCl3*": "Mo to 3 Mo; Cl to 1 Mo (×2); O to 3 Mo", "Cl*": "Cl to 3 Mo"}, "along_the_path": {"before": {"eV_against_the_top_on_the_structures_mesh": -0.1, "parting_Mo1–Cl2_Å": 2.5, "bonded": "Mo to 4 Mo; Cl to 1 Mo (×2)"}, "top": {"eV_against_the_top_on_the_structures_mesh": 0.0, "parting_Mo1–Cl2_Å": 2.81, "bonded": "Mo to 4 Mo; Cl to 2 Mo; Cl to 1 Mo"}, "after": {"eV_against_the_top_on_the_structures_mesh": -0.35, "parting_Mo1–Cl2_Å": 3.64, "bonded": "Mo to 4 Mo; Cl to 3 Mo; Cl to 1 Mo"}}, "at_the_top": {"bonds_to_the_slab_Å": {"Mo1–Mo(s)": [2.87, 3.02, 3.14, 3.29], "Cl2–Mo(s)": [2.59, 2.89], "Cl3–Mo(s)": [2.57]}, "own_bonds_Å": {"Mo1–Cl2": 2.81, "Mo1–Cl3": 2.4, "Mo1–Cl4": 2.35, "Mo1–O5": 1.68}, "bader_charge_e": -0.82, "bader_charges_e": {"Mo1": 1.49, "Cl2": -0.56, "Cl3": -0.52, "Cl4": -0.52, "O5": -0.71}, "work_function_eV": {"the_layer_alone": 4.59, "with_it": 5.29}, "wavenumbers_cm-1": "102i 73 82 107 119 130 153 170 187 198 229 273 290 329 946", "to_the_nearest_spectators_Å": ["Cl2–Cl(l) 3.03", "Mo1–Cl(l) 3.29", "Mo1–Cl(l) 3.33"], "structure_Å": "Mo1 0.00 0.00 2.26; Cl2 -2.77 0.43 2.05; Cl3 2.39 -0.25 2.43; Cl4 -0.08 1.69 3.89; O5 -0.39 -1.39 3.11; Mo(s) -0.81 -1.04 -0.30; Mo(s) -1.78 1.34 -0.16; Mo(s) 1.79 -1.06 0.06; Mo(s) 0.94 1.37 -0.41; Mo(s) -3.58 -1.19 -0.20; Cl(l) -1.56 3.17 1.58; Cl(l) 1.62 2.76 1.50; Cl(l) -1.93 -2.55 1.31"}}, "notes": ["In RPBE the reactant lies above the free molecule at this structure, so barriers and rates from that state mean little there."], "doubts": ["Some of these results are doubtful; see the notes after them."], "notes_on_the_results": {"doubts": ["In rev-vdW-DF2 1 of 5 starts of MoOCl3* on the clean face didn't stay as they were. The lowest of those became MoOCl2* + Cl*, 0.23 eV below the given state, which may be short-lived.", "On PET-MAD 60 of 64 starts of MoOCl3* on the clean face broke up, so it may split as it lands. Its state is only the lowest that stayed whole."]}, "run_times": ["a search for a fragment's layers with the learned potential PET-MAD (80 atoms): 1,005 s on 16 vCPUs (AMD EPYC).", "anneals by molecular dynamics, and relaxations with a learned potential, and not DFT (73 atoms): 76 s on one shared H100.", "relaxations with a learned potential, and not DFT (73 atoms): 2 s on one shared H100.", "rev-vdW-DF2 relaxation of a slab in our DFT code, 5 runs (73 atoms): 45 to 143 s each on 16 vCPUs (AMD EPYC).", "rev-vdW-DF2 single point on a slab in our DFT code, with a search for lower electronic states, 4 runs (73 to 78 atoms): 20 to 667 s each on 16 vCPUs (AMD EPYC, Intel Xeon).", "a search for a fragment's poses with the learned potential PET-MAD (69 atoms): 358 s on 16 vCPUs (AMD EPYC).", "a search for a step's saddles with the learned potential PET-MAD, 2 runs (69 to 78 atoms): 484 to 1,005 s each on 16 vCPUs (AMD EPYC).", "a search for a fragment's poses among spectators with the learned potential PET-MAD (78 atoms): 595 s on 16 vCPUs (AMD EPYC).", "rev-vdW-DF2 search for a saddle and its ends in our DFT code, with the learned potential PET-MAD choosing the steps (78 atoms): 479 s on 16 vCPUs (AMD EPYC).", "r²SCAN+rVV10 single point on a slab in our DFT code, with a search for lower electronic states, 2 runs (73 to 78 atoms): 122 to 510 s each on 16 vCPUs (AMD EPYC, Intel Xeon).", "optB88-vdW single point on a slab in our DFT code, with a search for lower electronic states, 2 runs (73 to 78 atoms): 48 to 112 s each on 16 vCPUs (AMD EPYC, Intel Xeon).", "RPBE single point on a slab in our DFT code, with a search for lower electronic states, 2 runs (73 to 78 atoms): 36 to 46 s each on 16 vCPUs (AMD EPYC).", "rev-vdW-DF2 force constants of an adsorbate by finite differences in our DFT code (78 atoms): 442 s on 16 vCPUs (AMD EPYC)."]}